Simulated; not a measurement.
{"formula": "Y2Au5Zn3", "space_group": "Cmc2_1", "property": "orbital make-up of the electronic states", "method": {"name": "r²SCAN, with Löwdin's projections of the states", "program": "our DFT code", "known_error": "In our tests on 61 crystals, our DFT code and VASP agreed within 0.05 eV on a centre and 1 point on a share nine times in ten, but another choice of orbitals often changes a share by 10 to 60% of itself, and typically moves a centre by 0.1 eV, or by 0.3 for an early metal's d and 0.7 for a metal's p."}, "notes": ["Our DFT code projects the states on free atoms' orbitals, made orthogonal by Löwdin's method, and our own script averages over energy, so counts and shares are approximate.", "A shell's centre is the mean energy of the middle 80% of its filled states, over all its element's atoms, and its marks are the means around their 10% and 90% points. Its count includes its share of the bonds, so a formally empty shell has one too.", "In our tests against measurement (in arXiv:1505.05245 and arXiv:2007.11150), r²SCAN put the d states of Zn and Cd 1.6 to 3.2 eV too high.", "Energies are from the Fermi level, and states are counted down to −12 eV, or −17 for Y 4d and Zn 3d. A shell may have gaps between its marks, so its centre is a mean and needn't be a level. Weight in a distant band can pull a mark far out, and the centre too.", "Densities of states are of both spins, and are converged to about 5%, except beside narrow peaks and in dips. Those at the Fermi level are averaged over about 0.1 eV, so beside a steep edge they take in its tail.", "The d shell of Y is wide enough to take in part of the neighbours' states, so its weight in the filled states and at the Fermi level can be too high.", "These states are calculated without spin–orbit coupling, which would split Au 5d."], "caution": "Some of these results are doubtful; see the notes after them.", "values": {"filled_shells": {"Y 4d": {"electrons_per_atom": 2.3, "centre_eV": -2.88, "lower_mark_eV": -6.6, "upper_mark_eV": -0.3}, "Au 5d": {"electrons_per_atom": 9.7, "centre_eV": -4.96, "lower_mark_eV": -6.5, "upper_mark_eV": -3.7}, "Zn 3d": {"electrons_per_atom": 10.0, "centre_eV": -7.64, "lower_mark_eV": -7.9, "upper_mark_eV": -6.7}}, "states_at_the_fermi_level_per_eV_per_atom": 0.42, "mean_states_per_eV_per_atom_in_ranges_from_the_fermi_level": {"−1.5 to 0 eV": 0.35, "−0.3 to 0 eV": 0.38, "0 to 0.3 eV": 0.48, "0 to 1.5 eV": 0.4}, "shares_at_the_fermi_level_percent": {"Y 4d": 42, "Au 5d": 8, "the rest": 50}, "states_at_the_fermi_level_per_eV_per_atom_of_its_element": {"Y 4d": 0.88, "Au 5d": 0.066, "Zn 3d": 0.007}}, "structure": {"cell": {"a": 4.347, "b": 23.774, "c": 7.36}, "sites": [["Y", "4a", 0, 0.0262, 0], ["Y", "4a", 0, 0.3188, 0.1705], ["Au", "4a", 0, 0.0975, 0.6008], ["Au", "4a", 0, 0.2004, 0.9792], ["Au", "4a", 0, 0.218, 0.4207], ["Au", "4a", 0, 0.3826, 0.5249], ["Au", "4a", 0, 0.4488, 0.8448], ["Zn", "4a", 0, 0.1237, 0.2568], ["Zn", "4a", 0, 0.2838, 0.7112], ["Zn", "4a", 0, 0.4494, 0.2185]], "relaxed_in": "r²SCAN", "starting_structure": "a calculated one from the Alexandria database"}, "ground_state": {"method": "r²SCAN", "program": "our DFT code", "energy_above_hull_meV_per_atom": 40, "magnetic_order": "none"}, "notes_on_the_results": {"notes": ["Within 1.5 eV of the Fermi level the density of states, per eV and atom and averaged over about 0.1 eV, is highest (0.50) at +0.20 eV. Within 1.5 eV of the Fermi level it is lowest (0.27) at the upper end of that range.", "The rest of the states lies in shells that aren't named, such as most elements' outer s, or in no orbital, as between the atoms. At the Fermi level it is so large that the named shells are a poor description. Most metals' empty p shells aren't projected on, so their neighbours' counts and shares take in part of that weight.", "The remaining notes are on the crystal's structure and ground state.", "The crystal's relaxation moved far from the starting structure."]}, "run_times": {"this_property": ["Our DFT code, r²SCAN single point with density of states (20 atoms, 320 k-points, 2,025-point k-mesh for the density of states): 9.8 min on 16 vCPUs (Intel Xeon)."]}}